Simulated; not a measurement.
{"formula": "Mg17CuZn11", "space_group": "Cm", "property": "orbital make-up of the electronic states", "method": {"name": "r²SCAN, with Löwdin's projections of the states", "program": "our DFT code", "known_error": "In our tests on 61 crystals, our DFT code and VASP agreed within 0.05 eV on a centre and 1 point on a share nine times in ten, but another choice of orbitals often changes a share by 10 to 60% of itself, and typically moves a centre by 0.1 eV, or by 0.3 for an early metal's d and 0.7 for a metal's p."}, "notes": ["Our DFT code projects the states on free atoms' orbitals, made orthogonal by Löwdin's method, and our own script averages over energy, so counts and shares are approximate.", "A shell's centre is the mean energy of the middle 80% of its filled states, over all its element's atoms, and its marks are the means around their 10% and 90% points. Its count includes its share of the bonds, so a formally empty shell has one too.", "In our tests against measurement (in arXiv:1505.05245 and arXiv:2007.11150), r²SCAN put the d states of Zn and Cd 1.6 to 3.2 eV too high.", "Energies are from the Fermi level, and states are counted down to −12 eV, or −17 for Zn 3d. A shell may have gaps between its marks, so its centre is a mean and needn't be a level. Weight in a distant band can pull a mark far out, and the centre too.", "Densities of states are of both spins, and are converged to about 5%, except beside narrow peaks and in dips. Those at the Fermi level are averaged over about 0.1 eV, so beside a steep edge they take in its tail."], "caution": "Some of these results are doubtful; see the notes after them.", "structure": {"cell": {"a": 10.146, "b": 14.353, "c": 8.78, "beta": 125.23}, "sites": [["Mg", "2a", 0, 0, 0], ["Mg", "2a", 0.0015, 0, 0.3462], ["Mg", "2a", 0.3163, 0, 0.0541], ["Mg", "2a", 0.3497, 0, 0.6871], ["Mg", "2a", 0.6098, 0, 0.6276], ["Mg", "4b", 0.0199, 0.3015, 0.6595], ["Mg", "4b", 0.0431, 0.3589, 0.3416], ["Mg", "4b", 0.2003, 0.199, 0.028], ["Mg", "4b", 0.331, 0.3304, 0.346], ["Mg", "4b", 0.3451, 0.3443, 0.7346], ["Mg", "4b", 0.4427, 0.1595, 0.9421], ["Cu", "2a", 0.8199, 0, 0.5212], ["Zn", "2a", 0.6389, 0, 0.171], ["Zn", "4b", 0.0924, 0.0915, 0.7046], ["Zn", "4b", 0.1852, 0.1832, 0.528], ["Zn", "4b", 0.2275, 0.4077, 0.978], ["Zn", "4b", 0.2768, 0.0897, 0.3426], ["Zn", "4b", 0.4967, 0.3179, 0.1573]], "relaxed_in": "r²SCAN", "starting_structure": "a calculated one from the Alexandria database"}, "values": {"filled_shells": {"Cu 3d": {"electrons_per_atom": 9.8, "centre_eV": -3.32, "lower_mark_eV": -3.8, "upper_mark_eV": -2.7}, "Zn 3d": {"electrons_per_atom": 10.0, "centre_eV": -7.68, "lower_mark_eV": -8.0, "upper_mark_eV": -7.3}}, "states_at_the_fermi_level_per_eV_per_atom": 0.32, "mean_states_per_eV_per_atom_in_ranges_from_the_fermi_level": {"−1.5 to 0 eV": 0.31, "−0.3 to 0 eV": 0.29, "0 to 0.3 eV": 0.35, "0 to 1.5 eV": 0.33}, "shares_at_the_fermi_level_percent": {"Zn 3d": 1, "Cu 3d": 1, "the rest": 99}, "states_at_the_fermi_level_per_eV_per_atom_of_its_element": {"Cu 3d": 0.061, "Zn 3d": 0.006}}, "ground_state": {"method": "r²SCAN", "program": "our DFT code", "energy_above_hull_meV_per_atom": 38, "magnetic_order": "none"}, "notes_on_the_results": {"notes": ["Within 1.5 eV of the Fermi level the density of states, per eV and atom and averaged over about 0.1 eV, is highest (0.40) at −1.00 eV. Within 1.5 eV of the Fermi level it is lowest (0.24) at −0.65 eV.", "The rest of the states lies in shells that aren't named, such as most elements' outer s, or in no orbital, as between the atoms. At the Fermi level it is so large that the named shells are a poor description. Most metals' empty p shells aren't projected on, so their neighbours' counts and shares take in part of that weight."]}, "run_times": {"this_property": ["Our DFT code, r²SCAN single point with density of states (29 atoms, 5×5×5 k-mesh, 9×9×9 k-mesh for the density of states): 8.5 min on 16 vCPUs (Intel Xeon)."]}}